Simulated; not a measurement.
{"series": "The resistivity of foreign atoms between the sites of Al2La", "what_changes": "the foreign element", "about": "These values are gathered from the members' own records, and the series may have further members that aren't given here. A pair of members is compared in the methods that have both. The methods disagree on it if two put it in opposite orders, each by more than any stated margin, and it's otherwise too close to tell if one is within that margin. Signs are counted likewise. A percentage is null where the mean size is within the margin. Agreement between methods doesn't show that they're right.", "quantities": [{"quantity": "the added resistivity in the dilute limit, in µΩ·cm per at.%, as a mean over directions", "methods_and_checks": ["The cold residual resistivity of a lone relaxed defect, by plane-wave PAW DFT, with no spin–orbit coupling. This method passed its lab check on elemental metals. The main method differed from the measured residual resistivities of 67 solutes and vacancies, in 12 elemental metals, by 30% on average, where our limit for passing is 35%. The 6 vacancies were off by a factor of 1.6 on average (5 too high), and the 12 solutes in cobalt by a factor of 1.6 on average (11 too low). The worst was a magnetic solute, too low by a factor of 4.9 in r²SCAN, but within a quarter in three other functionals. The main method differed from 6 less certain values, among them Ru's only two, by a factor of 2.3 on average. We found no measurement for Rh, Ir or a compound."], "members": [{"member": "C", "r²SCAN": 34.5, "PBEsol": 33.3, "RPBE": 33.0, "LAK": 34.1}, {"member": "N", "r²SCAN": 32.4, "PBEsol": 30.1, "RPBE": 30.4, "LAK": 33.9}, {"member": "O", "r²SCAN": 23.9, "PBEsol": 22.5, "RPBE": 23.2, "LAK": 25.5}, {"member": "Cl", "r²SCAN": 39.4, "PBEsol": 37.9, "RPBE": 39.0, "LAK": 41.2}], "agreement": {"margin": 0.1, "all methods": {"on_each_member's_sign": {"agree": 4, "disagree": 0}, "on_each_pair's_order": {"agree": 6, "disagree": 0}}, "PBEsol against r²SCAN": {"on_each_member's_sign": {"agree": 4, "disagree": 0}, "on_each_pair's_order": {"agree": 6, "disagree": 0}, "mean_difference": -1.6, "mean_absolute_difference_as_percent_of_the_mean_size": 4.9, "mean_absolute_difference_in_changes_between_members_as_percent_of_their_mean_size": 7.0}, "RPBE against r²SCAN": {"on_each_member's_sign": {"agree": 4, "disagree": 0}, "on_each_pair's_order": {"agree": 6, "disagree": 0}, "mean_difference": -1.15, "mean_absolute_difference_as_percent_of_the_mean_size": 3.5, "mean_absolute_difference_in_changes_between_members_as_percent_of_their_mean_size": 11.5}, "LAK against r²SCAN": {"on_each_member's_sign": {"agree": 4, "disagree": 0}, "on_each_pair's_order": {"agree": 6, "disagree": 0}, "mean_difference": 1.13, "mean_absolute_difference_as_percent_of_the_mean_size": 4.1, "mean_absolute_difference_in_changes_between_members_as_percent_of_their_mean_size": 13.8}}}]}